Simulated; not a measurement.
{"series": "Core levels of the products of the adsorption of the compounds MF4 on bare monoclinic HfO₂(-111)", "what_changes": "the central atom M", "about": "These values are gathered from the members' own records, and the series may have further members that aren't given here. A pair of members is compared in the methods that have both. The methods disagree on it if two put it in opposite orders, each by more than any stated margin, and it's otherwise too close to tell if one is within that margin. Signs are counted likewise. A percentage is null where the mean size is within the margin. Agreement between methods doesn't show that they're right.", "quantities": [{"quantity": "shift of the named atom's line from the free molecule's, in eV", "methods_and_checks": ["Plane-wave PAW DFT in VASP 6.6.1, as the difference of total energies with and without a core hole, corrected on a surface for the hole's periodic images. Each functional takes the same structure, which r²SCAN+rVV10 in our DFT code relaxed, mostly from a learned potential's proposal. Each element's binding energies are tied to one measured line, so the functionals' agreement on their size shows little, and it's their changes between members that test them. The runs have a frozen core, and on our test molecules r²SCAN's 2p shifts of Al, Si, P and S were on average 6 to 7% larger than all-electron PySCF's, by up to 0.6 eV, and some metals' were off by as large a share or more. A small shift whose initial- and final-state parts nearly cancel can be off by a larger one. A member with unlike atoms of an element gives the sort that its note names. Unless the quantity names an element, that atom can be of another element from one member to the next, as the one that binds comes first. Outside metals each face has its own zero, its vacuum level, so a change of binding energy between faces includes that of their potentials, and spectra wouldn't show it as it stands. Members can differ in their site and coverage, and their own records have the known errors."], "members": [{"member": "SiF4", "note": "2p3/2 of Si in F3Si, bonded to 3 F, and to O of the surface; counted from free SiF4's Si bonded to 4 F; its sort is unchecked against measurements", "r²SCAN": -2.17, "HSE06": -2.17, "PBEsol": -2.2}, {"member": "SF4", "note": "2p3/2 of S in F3S, bonded to 3 F, and to O of the surface; counted from free SF4's S bonded to 4 F; its own record has a doubt; its sort is unchecked against measurements. Its energy was slow to settle, probably as electrons drifted into a level that the hole pulls down, so every functional's value may include some or all of that transfer.", "r²SCAN": -2.81, "HSE06": -2.65, "PBEsol": -2.82}], "agreement": {"margin": 0.1, "all methods": {"on_each_member's_sign": {"agree": 2, "disagree": 0}, "on_each_pair's_order": {"agree": 1, "disagree": 0}}, "HSE06 against r²SCAN": {"on_each_member's_sign": {"agree": 2, "disagree": 0}, "on_each_pair's_order": {"agree": 1, "disagree": 0}, "mean_difference": 0.08, "mean_absolute_difference_as_percent_of_the_mean_size": 3.2, "mean_absolute_difference_in_changes_between_members_as_percent_of_their_mean_size": 25.0}, "PBEsol against r²SCAN": {"on_each_member's_sign": {"agree": 2, "disagree": 0}, "on_each_pair's_order": {"agree": 1, "disagree": 0}, "mean_difference": -0.02, "mean_absolute_difference_as_percent_of_the_mean_size": 0.8, "mean_absolute_difference_in_changes_between_members_as_percent_of_their_mean_size": 3.1}}}, {"quantity": "F 1s binding energy from the clean face's vacuum level, in eV", "methods_and_checks": ["Plane-wave PAW DFT in VASP 6.6.1, as the difference of total energies with and without a core hole, corrected on a surface for the hole's periodic images. Each functional takes the same structure, which r²SCAN+rVV10 in our DFT code relaxed, mostly from a learned potential's proposal. Each element's binding energies are tied to one measured line, so the functionals' agreement on their size shows little, and it's their changes between members that test them. The runs have a frozen core, and on our test molecules r²SCAN's 2p shifts of Al, Si, P and S were on average 6 to 7% larger than all-electron PySCF's, by up to 0.6 eV, and some metals' were off by as large a share or more. A small shift whose initial- and final-state parts nearly cancel can be off by a larger one. A member with unlike atoms of an element gives the sort that its note names. Unless the quantity names an element, that atom can be of another element from one member to the next, as the one that binds comes first. Outside metals each face has its own zero, its vacuum level, so a change of binding energy between faces includes that of their potentials, and spectra wouldn't show it as it stands. Members can differ in their site and coverage, and their own records have the known errors."], "members": [{"member": "SiF4", "note": "1s of F, bonded to Hf of the surface; its sort is unchecked against measurements", "r²SCAN": 689.27, "HSE06": 689.16, "PBEsol": 689.28}, {"member": "SF4", "note": "1s of F, bonded to Hf of the surface; its sort is unchecked against measurements", "r²SCAN": 689.34, "HSE06": 689.26, "PBEsol": 689.36}], "agreement": {"margin": 0.1, "all methods": {"on_each_member's_sign": {"agree": 2, "disagree": 0}, "on_each_pair's_order": {"agree": 0, "disagree": 0, "too_close_to_tell": 1}}, "HSE06 against r²SCAN": {"on_each_member's_sign": {"agree": 2, "disagree": 0}, "on_each_pair's_order": {"agree": 0, "disagree": 0, "too_close_to_tell": 1}, "mean_difference": -0.095, "mean_absolute_difference_as_percent_of_the_mean_size": 0.0, "mean_absolute_difference_in_changes_between_members_as_percent_of_their_mean_size": null}, "PBEsol against r²SCAN": {"on_each_member's_sign": {"agree": 2, "disagree": 0}, "on_each_pair's_order": {"agree": 0, "disagree": 0, "too_close_to_tell": 1}, "mean_difference": 0.015, "mean_absolute_difference_as_percent_of_the_mean_size": 0.0, "mean_absolute_difference_in_changes_between_members_as_percent_of_their_mean_size": null}}}, {"quantity": "shift from the substrate's own line, of a surface atom that the species has changed, in eV", "methods_and_checks": ["Plane-wave PAW DFT in VASP 6.6.1, as the difference of total energies with and without a core hole, corrected on a surface for the hole's periodic images. Each functional takes the same structure, which r²SCAN+rVV10 in our DFT code relaxed, mostly from a learned potential's proposal. Each element's binding energies are tied to one measured line, so the functionals' agreement on their size shows little, and it's their changes between members that test them. The runs have a frozen core, and on our test molecules r²SCAN's 2p shifts of Al, Si, P and S were on average 6 to 7% larger than all-electron PySCF's, by up to 0.6 eV, and some metals' were off by as large a share or more. A small shift whose initial- and final-state parts nearly cancel can be off by a larger one. A member with unlike atoms of an element gives the sort that its note names. Unless the quantity names an element, that atom can be of another element from one member to the next, as the one that binds comes first. Outside metals each face has its own zero, its vacuum level, so a change of binding energy between faces includes that of their potentials, and spectra wouldn't show it as it stands. Members can differ in their site and coverage, and their own records have the known errors."], "members": [{"member": "SiF4", "note": "4f7/2 of surface Hf bonded to 6 O, and to F of the species; its sort is unchecked against measurements", "r²SCAN": 0.1, "HSE06": 0.11, "PBEsol": 0.1}, {"member": "SF4", "note": "4f7/2 of surface Hf bonded to 6 O, and to F of the species; its sort is unchecked against measurements", "r²SCAN": 0.12, "HSE06": 0.14, "PBEsol": 0.13}], "agreement": {"margin": 0.1, "all methods": {"on_each_member's_sign": {"agree": 1, "disagree": 0, "too_close_to_tell": 1}, "on_each_pair's_order": {"agree": 0, "disagree": 0, "too_close_to_tell": 1}}, "HSE06 against r²SCAN": {"on_each_member's_sign": {"agree": 1, "disagree": 0, "too_close_to_tell": 1}, "on_each_pair's_order": {"agree": 0, "disagree": 0, "too_close_to_tell": 1}, "mean_difference": 0.015, "mean_absolute_difference_as_percent_of_the_mean_size": 13.6, "mean_absolute_difference_in_changes_between_members_as_percent_of_their_mean_size": null}, "PBEsol against r²SCAN": {"on_each_member's_sign": {"agree": 1, "disagree": 0, "too_close_to_tell": 1}, "on_each_pair's_order": {"agree": 0, "disagree": 0, "too_close_to_tell": 1}, "mean_difference": 0.005, "mean_absolute_difference_as_percent_of_the_mean_size": 4.5, "mean_absolute_difference_in_changes_between_members_as_percent_of_their_mean_size": null}}}]}